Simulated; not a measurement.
{"material": "amorphous SiO₂/largely crystalline HfO₂ with an oxide layer of 75% Ga and 25% W", "family": "dipole layers between amorphous silica and largely crystalline hafnia", "design": {"dopant": "W", "codopant": "Ga", "share": 75}, "added_cations_1e14_per_cm2": {"Ga": 5.44, "W": 1.81}, "method": "Learned potentials made this structure. NEP89 quenched the two films, and PET-MAD relaxed them, and then, with every mass set to 25 u, melted the middle of the stack at 5000 K, held it at 3200 K for 4.5 ps, cooled it to 1400 K in 9 ps and then to 100 K, and relaxed it. r²SCAN at 500 eV (PAW, Γ point, dipole correction) then relaxed it for up to 12 steps, towards 0.12 eV/Å. Atoms tagged 0 stayed where the potentials put them, and those tagged 2 moved as one body. The undoped stacks' and crystalline oxides' values were calculated beforehand in the DFT code, with the same PAW files. A threshold shift is the vacuum step of a blank, which is the same stack with a layer of HfO₂, less this stack's.", "check_against_measurements": "This method missed its check: for six elements, differences between mean shifts were 0.32 V off, where 0.25 was allowed and predicting no change gives 0.44. That supports a large change's direction, and not its size. The other quantities are unchecked. No measured shift was compared for Ga. No measured shift was compared for W.", "limits": "There is no silicon channel, gate metal or fixed charge, and the layer was put at the interface by hand. The potentials have no explicit long-range electrostatics. PET-MAD's energies favour large dipoles more than r²SCAN's do, so it probably exaggerates differences between layers. The slab's free faces can set its gap. The melt's height is fixed by an assumed volume for each oxide, which the added thickness mostly repeats.", "note": "This is one small glass. Its step scatters from glass to glass by 0.6 to 1.2 V, depending on the layer, so only the mean of many is a prediction. A state's shares are as the DFT code divides it among the atoms, and another division would give other shares.", "zero_of_the_shifts": "The blank only adds HfO₂ to HfO₂, which should shift nothing, yet its vacuum step lies 0.26 ± 0.05 V from that of the stack with no layer, for an unknown cause. So the zero of these shifts is unsure by about that much, and those from the blank were mostly more negative than the measured ones.", "threshold_shift_of_all_cells_V": {"mean": 0.185, "standard_error": 0.071, "cells": 127, "mean_from_the_stack_with_no_layer": 0.453}, "r2SCAN": {"vacuum_step_hafnia_less_silica_eV": -2.134, "slab_gap_eV": 2.565, "highest_filled_state_shares": {"Si": 0.03, "O": 0.96, "Hf": 0.0, "Ga": 0.01, "W": 0.0}, "lowest_empty_state_shares": {"Si": 0.0, "O": 0.38, "Hf": 0.04, "Ga": 0.01, "W": 0.56}, "threshold_shift_V": 0.654, "largest_force_left_eV_per_angstrom": 0.104, "dopants": {"Ga": {"effective_coordination_number": 4.1, "oxygen_bond_angstrom": 1.873, "share_of_its_oxygens_on_Si": 0.21, "share_of_its_oxygens_on_Hf": 0.68}, "W": {"effective_coordination_number": 4.94, "oxygen_bond_angstrom": 1.874, "share_of_its_oxygens_on_Si": 0.36, "share_of_its_oxygens_on_Hf": 0.64}}, "Si_O_Si_bridges": 41, "oxygens_on_one_Si": 14, "O_O_bonds": 0}, "structure_from_the_learned_potentials": {"cell_angstrom": [10.5, 10.5, 29.0], "elements": "Si O Si O O O O O O Si O O Si O O O Si O O O Si O O O Si O O O O O Si O Si Si Si Si Si Si O O O O O Si Si O O O Si O O Si O Si Si O O Si O Si O O O O Si O O O O O Si O O Hf O O O O O O O O Hf Hf O Hf O O Hf O O O O O O O O O Hf Hf Hf Hf Hf Hf Hf O Hf O O O O O Hf Hf Hf Hf O O O Hf O O O Hf O O O Hf O O O O O Hf Hf O O O O Hf O Hf O O Ga O O Ga O W O O O O O O O O O Ga W Ga O Ga Ga O O", "tags": "00101001100001000111111100000101000011100011011011010110011001000110111021122122111211212121211222121211122111121121221122221122221212211212122111111111111111111111111", "positions_angstrom": [[4.132, 8.754, 5.948], [2.688, 8.373, 5.246], [0.826, 9.829, 11.659], [7.721, 10.191, 6.309], [8.36, 6.445, 14.796], [3.812, 10.216, 6.556], [1.936, 1.716, 6.066], [3.931, 4.912, 13.075], [5.939, 9.488, 10.154], [5.612, 3.394, 6.66], [0.353, 2.418, 8.156], [10.269, 0.332, 6.662], [8.254, 7.881, 8.484], [9.394, 2.532, 10.377], [8.756, 3.938, 7.919], [3.432, 5.638, 8.366], [9.342, 2.672, 8.75], [1.405, 10.467, 10.241], [4.26, 8.343, 11.938], [6.175, 1.827, 10.45], [4.382, 9.04, 10.493], [7.183, 4.46, 10.199], [8.257, 1.971, 12.775], [1.545, 6.388, 10.126], [0.407, 1.832, 6.618], [3.043, 1.366, 8.336], [9.001, 9.326, 8.466], [4.945, 4.82, 6.237], [0.233, 7.231, 5.568], [0.115, 8.407, 11.175], [9.237, 6.753, 6.006], [3.588, 8.024, 9.524], [8.638, 3.799, 6.292], [2.546, 6.866, 8.991], [3.883, 5.871, 6.811], [1.753, 7.31, 6.094], [0.347, 6.801, 11.14], [9.061, 1.355, 11.509], [3.838, 0.081, 10.501], [9.83, 2.774, 5.791], [2.514, 5.866, 5.916], [5.71, 3.415, 8.264], [5.257, 8.48, 19.278], [2.998, 3.521, 16.441], [7.04, 8.724, 6.09], [6.152, 10.43, 12.609], [3.106, 2.846, 17.989], [8.46, 1.379, 8.272], [5.955, 3.367, 9.898], [1.766, 9.504, 12.95], [4.424, 7.41, 6.836], [8.05, 5.387, 13.599], [5.634, 8.903, 5.286], [7.982, 5.818, 10.689], [0.53, 4.934, 13.353], [9.16, 6.843, 7.629], [8.917, 5.226, 5.578], [2.65, 0.975, 9.886], [9.624, 5.823, 10.672], [3.354, 1.25, 6.767], [6.888, 8.104, 7.612], [0.78, 6.366, 12.639], [7.098, 3.296, 5.995], [4.581, 2.198, 6.256], [8.854, 0.055, 7.422], [4.009, 2.199, 12.964], [8.113, 0.225, 10.847], [1.863, 7.658, 7.713], [7.541, 6.085, 12.227], [7.707, 7.162, 9.821], [6.505, 0.271, 11.022], [8.114, 7.74, 5.343], [9.163, 1.636, 23.699], [4.142, 10.266, 19.586], [7.944, 5.091, 20.062], [6.354, 1.634, 23.75], [9.164, 5.138, 23.697], [3.004, 5.183, 16.613], [1.424, 3.385, 21.938], [3.92, 8.634, 23.701], [5.226, 5.462, 19.321], [8.529, 3.888, 17.862], [1.58, 6.614, 16.327], [10.458, 10.383, 23.326], [2.972, 7.044, 14.791], [4.266, 3.516, 19.605], [3.914, 1.641, 23.695], [5.838, 3.347, 18.177], [7.792, 1.635, 22.227], [2.746, 1.69, 20.095], [3.956, 6.884, 21.741], [10.494, 5.256, 19.959], [9.17, 8.636, 23.7], [5.132, 0.192, 17.794], [7.875, 6.963, 18.16], [3.912, 5.138, 23.701], [6.353, 5.134, 23.751], [3.949, 3.392, 21.741], [7.461, 2.426, 14.48], [5.208, 6.885, 23.326], [4.44, 5.572, 14.874], [2.543, 5.136, 22.225], [9.457, 3.615, 19.701], [10.291, 3.981, 16.459], [6.864, 5.128, 18.153], [6.674, 3.385, 21.937], [10.461, 6.885, 23.322], [1.544, 2.934, 16.041], [8.153, 8.632, 20.126], [8.124, 1.723, 19.883], [0.241, 1.566, 20.135], [9.2, 3.384, 21.743], [9.434, 6.851, 19.556], [6.627, 1.504, 18.319], [7.791, 5.135, 22.226], [3.739, 6.895, 19.599], [9.203, 10.384, 21.742], [1.105, 5.136, 23.748], [10.479, 5.89, 17.292], [9.316, 10.349, 19.591], [1.104, 1.634, 23.754], [6.361, 8.636, 23.752], [6.678, 10.384, 21.934], [5.204, 3.385, 23.324], [7.828, 10.28, 18.256], [2.533, 0.032, 18.264], [6.679, 6.886, 21.94], [5.211, 10.383, 23.325], [1.428, 10.386, 21.938], [3.954, 10.382, 21.743], [0.486, 3.195, 18.283], [9.204, 6.886, 21.74], [5.294, 1.538, 19.865], [2.547, 8.636, 22.226], [2.54, 1.636, 22.227], [0.185, 0.447, 17.972], [2.903, 5.06, 20.088], [1.43, 6.887, 21.932], [0.007, 8.602, 19.069], [10.454, 3.384, 23.327], [5.963, 5.8, 16.429], [7.796, 8.635, 22.228], [1.111, 8.634, 23.749], [2.86, 8.708, 20.177], [5.286, 8.917, 13.275], [4.267, 9.689, 14.746], [0.729, 5.179, 14.96], [2.53, 8.874, 14.475], [1.382, 8.704, 16.046], [3.34, 3.452, 12.052], [6.9, 4.314, 14.104], [5.663, 7.29, 14.184], [2.494, 2.368, 10.7], [9.039, 2.848, 15.463], [1.534, 3.834, 12.717], [4.261, 3.506, 15.46], [6.582, 1.236, 15.912], [9.439, 4.58, 13.248], [6.56, 8.723, 16.512], [1.452, 9.028, 17.937], [1.404, 1.628, 18.719], [6.898, 7.196, 15.567], [2.474, 7.383, 18.042], [6.935, 8.595, 18.428], [5.501, 10.215, 16.04], [4.65, 3.891, 10.731], [10.314, 0.521, 12.107]]}, "structure_after_r2SCAN": {"cell_angstrom": [10.5, 10.5, 29.0], "elements": "Si O Si O O O O O O Si O O Si O O O Si O O O Si O O O Si O O O O O Si O Si Si Si Si Si Si O O O O O Si Si O O O Si O O Si O Si Si O O Si O Si O O O O Si O O O O O Si O O Hf O O O O O O O O Hf Hf O Hf O O Hf O O O O O O O O O Hf Hf Hf Hf Hf Hf Hf O Hf O O O O O Hf Hf Hf Hf O O O Hf O O O Hf O O O Hf O O O O O Hf Hf O O O O Hf O Hf O O Ga O O Ga O W O O O O O O O O O Ga W Ga O Ga Ga O O", "tags": "00101001100001000111111100000101000011100011011011010110011001000110111021122122111211212121211222121211122111121121221122221122221212211212122111111111111111111111111", "positions_angstrom": [[4.132, 8.754, 5.948], [2.688, 8.373, 5.246], [0.749, 9.882, 11.496], [7.721, 10.191, 6.309], [8.402, 6.628, 14.743], [3.812, 10.216, 6.556], [1.936, 1.716, 6.066], [3.864, 5.081, 12.907], [5.839, 9.599, 10.096], [5.612, 3.394, 6.66], [0.353, 2.418, 8.156], [10.269, 0.332, 6.662], [8.254, 7.881, 8.484], [9.389, 2.585, 10.367], [8.756, 3.938, 7.919], [3.432, 5.638, 8.366], [9.342, 2.672, 8.75], [1.273, 10.58, 10.097], [4.234, 8.418, 11.925], [6.138, 1.899, 10.44], [4.305, 9.111, 10.477], [7.158, 4.503, 10.212], [8.247, 2.063, 12.69], [1.536, 6.366, 10.108], [0.407, 1.832, 6.618], [3.043, 1.366, 8.336], [9.001, 9.326, 8.466], [4.945, 4.82, 6.237], [0.233, 7.231, 5.568], [0.058, 8.46, 10.99], [9.237, 6.753, 6.006], [3.543, 8.054, 9.531], [8.638, 3.799, 6.292], [2.546, 6.866, 8.991], [3.883, 5.871, 6.811], [1.753, 7.31, 6.094], [0.302, 6.861, 11.032], [9.027, 1.391, 11.449], [3.692, 0.118, 10.55], [9.83, 2.774, 5.791], [2.514, 5.866, 5.916], [5.71, 3.415, 8.264], [5.336, 8.839, 19.026], [3.047, 3.766, 16.239], [7.04, 8.724, 6.09], [6.172, 10.536, 12.543], [3.231, 3.156, 17.782], [8.46, 1.379, 8.272], [5.935, 3.423, 9.876], [1.753, 9.573, 12.721], [4.424, 7.41, 6.836], [8.061, 5.573, 13.564], [5.634, 8.903, 5.286], [7.963, 5.859, 10.655], [0.508, 5.073, 13.251], [9.16, 6.843, 7.629], [8.917, 5.226, 5.578], [2.571, 1.04, 9.854], [9.602, 5.842, 10.594], [3.354, 1.25, 6.767], [6.888, 8.104, 7.612], [0.692, 6.518, 12.564], [7.098, 3.296, 5.995], [4.581, 2.198, 6.256], [8.854, 0.055, 7.422], [3.936, 2.341, 12.9], [8.076, 0.28, 10.765], [1.863, 7.658, 7.713], [7.559, 6.22, 12.18], [7.673, 7.205, 9.816], [6.474, 0.35, 10.954], [8.114, 7.74, 5.343], [9.251, 2.016, 23.405], [4.16, 10.657, 19.299], [8.044, 5.482, 19.783], [6.442, 2.014, 23.456], [9.252, 5.518, 23.403], [3.004, 5.415, 16.399], [1.512, 3.765, 21.644], [4.007, 9.014, 23.406], [5.337, 5.806, 19.131], [8.62, 4.256, 17.618], [1.623, 6.89, 16.123], [10.546, 10.763, 23.032], [3.013, 7.261, 14.577], [4.372, 3.893, 19.352], [4.002, 2.021, 23.401], [5.93, 3.7, 17.925], [7.879, 2.015, 21.933], [2.798, 1.981, 19.802], [4.043, 7.264, 21.447], [10.574, 5.645, 19.758], [9.257, 9.016, 23.406], [5.155, 0.535, 17.55], [7.925, 7.321, 17.836], [3.999, 5.518, 23.407], [6.441, 5.514, 23.457], [4.036, 3.772, 21.447], [7.574, 2.646, 14.387], [5.296, 7.265, 23.032], [4.476, 5.79, 14.652], [2.63, 5.516, 21.931], [9.565, 3.994, 19.456], [10.318, 4.261, 16.307], [6.938, 5.473, 17.933], [6.762, 3.765, 21.643], [10.548, 7.265, 23.028], [1.589, 3.064, 15.991], [8.259, 8.992, 19.814], [8.196, 2.095, 19.608], [0.314, 1.943, 19.825], [9.288, 3.764, 21.449], [9.558, 7.205, 19.183], [6.673, 1.844, 18.067], [7.878, 5.515, 21.932], [3.86, 7.264, 19.327], [9.291, 10.764, 21.448], [1.192, 5.516, 23.454], [10.502, 6.291, 17.146], [9.406, 10.751, 19.28], [1.191, 2.014, 23.46], [6.448, 9.016, 23.458], [6.765, 10.764, 21.64], [5.291, 3.765, 23.03], [7.89, 10.648, 17.98], [2.556, 0.376, 17.945], [6.767, 7.266, 21.646], [5.299, 10.763, 23.031], [1.515, 10.766, 21.644], [4.041, 10.762, 21.449], [0.629, 3.69, 18.125], [9.291, 7.266, 21.446], [5.363, 1.897, 19.612], [2.634, 9.016, 21.932], [2.628, 2.016, 21.933], [0.19, 0.922, 17.644], [2.996, 5.435, 19.796], [1.518, 7.267, 21.638], [0.104, 9.002, 18.751], [10.542, 3.764, 23.032], [5.932, 6.107, 16.286], [7.883, 9.015, 21.934], [1.198, 9.014, 23.455], [2.925, 9.069, 19.879], [5.332, 9.04, 13.176], [4.28, 9.874, 14.588], [0.792, 5.357, 14.839], [2.574, 9.071, 14.233], [1.414, 8.958, 15.788], [3.285, 3.567, 11.947], [6.914, 4.512, 14.078], [5.752, 7.442, 14.034], [2.426, 2.455, 10.638], [9.162, 2.979, 15.391], [1.478, 3.963, 12.61], [4.295, 3.737, 15.254], [6.604, 1.525, 15.737], [9.417, 4.697, 13.24], [6.598, 9.051, 16.275], [1.569, 9.335, 17.644], [1.47, 2.018, 18.377], [6.943, 7.458, 15.462], [2.602, 7.71, 17.755], [7.017, 8.96, 18.188], [5.511, 10.507, 15.816], [4.61, 3.963, 10.656], [10.245, 0.528, 12.056]]}, "run_times": ["melt and quench of 2 cells with the learned potential PET-MAD, 64 runs (167 atoms): 2,090 to 6,713 s each on 4 vCPUs (AMD EPYC, Intel Xeon).", "r²SCAN relaxation, 127 runs (167 atoms): 114 to 1,337 s each on 16 vCPUs (AMD EPYC, Intel Xeon).", "HSE06 single point, 4 runs (167 atoms): 432 to 1,443 s each on 16 vCPUs (AMD EPYC, Intel Xeon)."]}